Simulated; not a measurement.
{"formula": "BaHf15O31", "space_group": "P1", "property": "refractive index and optical absorption", "method": {"name": "r²SCAN by independent particles, moved to HSE06's gap, without excitons, local fields, phonons or spin–orbit coupling", "program": "dft", "known_error": "In our tests on 54 crystals with direct gaps over 1.2 eV, it missed the refractive index measured below the gap by 3% on average, while Abbe numbers were about a quarter too high, and absorption near the edge was often only half the measured."}, "notes": ["The remaining notes are on the crystal's structure and ground state.", "The gap in r²SCAN is typically 20 to 30% too narrow, by our tests."], "structure": {"cell": {"a": 7.297, "b": 7.294, "c": 10.244, "alpha": 89.67, "beta": 89.97, "gamma": 86.94}, "sites": [["Ba", "1a", -0.0035, 0.0024, -0.0018], ["Hf", "1a", 0.1939, 0.2904, 0.731], ["Hf", "1a", 0.1944, 0.3009, 0.2361], ["Hf", "1a", 0.2117, 0.772, 0.7283], ["Hf", "1a", 0.2286, 0.7744, 0.2589], ["Hf", "1a", 0.4672, 0.5878, 0.9839], ["Hf", "1a", 0.4864, 0.5786, 0.4919], ["Hf", "1a", 0.4953, 0.0716, 0.9864], ["Hf", "1a", 0.5003, 0.0709, 0.4863], ["Hf", "1a", 0.6907, 0.8021, 0.7413], ["Hf", "1a", 0.6955, 0.7987, 0.2404], ["Hf", "1a", 0.713, 0.2826, 0.2365], ["Hf", "1a", 0.7134, 0.2757, 0.7396], ["Hf", "1a", 0.9802, 0.5244, 0.9791], ["Hf", "1a", 0.9799, 0.0814, 0.4878], ["Hf", "1a", 0.9933, 0.5588, 0.486], ["O", "1a", 0.0732, 0.8232, 0.5426], ["O", "1a", 0.1253, 0.033, 0.2941], ["O", "1a", 0.134, 0.028, 0.7658], ["O", "1a", 0.1963, 0.5688, 0.1113], ["O", "1a", 0.2298, 0.5248, 0.6113], ["O", "1a", 0.2413, 0.5397, 0.8663], ["O", "1a", 0.2457, 0.1573, 0.542], ["O", "1a", 0.2553, 0.5389, 0.3664], ["O", "1a", 0.2662, 0.1784, 0.0636], ["O", "1a", 0.4282, 0.8127, 0.1155], ["O", "1a", 0.4437, 0.837, 0.8658], ["O", "1a", 0.4432, 0.2248, 0.8082], ["O", "1a", 0.4474, 0.2199, 0.3125], ["O", "1a", 0.4468, 0.8139, 0.6144], ["O", "1a", 0.4606, 0.8357, 0.3682], ["O", "1a", 0.5654, 0.3301, 0.5621], ["O", "1a", 0.5693, 0.3514, 0.0596], ["O", "1a", 0.6297, 0.5363, 0.3116], ["O", "1a", 0.632, 0.5362, 0.8134], ["O", "1a", 0.6945, 0.0351, 0.1261], ["O", "1a", 0.7256, 0.0402, 0.8564], ["O", "1a", 0.7368, 0.0269, 0.6121], ["O", "1a", 0.748, 0.6497, 0.56], ["O", "1a", 0.7521, 0.0458, 0.3649], ["O", "1a", 0.7618, 0.678, 0.0558], ["O", "1a", 0.9379, 0.3265, 0.1186], ["O", "1a", 0.9389, 0.3179, 0.6084], ["O", "1a", 0.9476, 0.7213, 0.8133], ["O", "1a", 0.9507, 0.718, 0.303], ["O", "1a", 0.9569, 0.3225, 0.8525], ["O", "1a", 0.9612, 0.3329, 0.363]], "relaxed_in": "r²SCAN", "starting_structure": "a calculated one from the Open Quantum Materials Database"}, "values": {"refractive_index_at_long_wavelengths": 2.09, "electronic_permittivity": 4.38, "refractive_index_at_589_nm": 2.13, "refractive_index_at_589_nm_by_polarisation": {"at 35° from a": 2.11, "nearly perpendicular to the ab plane": 2.12, "at 38° from b": 2.16}, "birefringence_at_long_wavelengths": 0.042, "birefringence_at_589_nm": 0.045, "abbe_number": 46, "onset_of_direct_absorption_at_1_per_μm_eV": 5.71, "onset_above_band_gap_eV": 0.1, "onset_of_direct_absorption_at_10_per_μm_eV": 6.35, "direct_absorption_at_589_nm_per_μm": 0, "efficiency_of_an_ideal_solar_cell_0.5_μm_thick_by_direct_absorption_percent": 0.0}, "ground_state": {"method": "r²SCAN", "program": "dft", "energy_above_hull_meV_per_atom": 84, "magnetic_order": "none"}, "notes_on_the_results": {"notes": ["Every transition is moved up by 1.03 eV, which makes the least direct gap 5.61 eV, as in HSE06. That is also its band gap. The calculated cell is nearly 4 copies of a smaller one, whose bands it folds together, so the least direct gap here may be an indirect gap of that smaller cell.", "The transition across r²SCAN's least direct gap, at Γ in this cell's folded zone, is weak: its Kane energy 2|p|²/m is 0.06 eV, as a mean over polarisations. The first transition at that point whose mean Kane energy is 1 eV or more lies 1.23 eV higher.", "Some polarisation reaches 1 per μm at 5.68 eV, and at 5.93 eV all of them do, a spread of 0.25 eV. The first polarisation lies at 27° from a and the last at 23° from c, 87° apart.", "Up to 13 eV, the mean ε₂, smoothed by 0.1 eV, has peaks of 6.2 at 8.9 eV and 6.4 at 10.9 eV.", "The onsets share the error of HSE06's gap. In our tests on crystals other than halides to which it gave 4 to 6 eV, HSE06 missed 14 measured band gaps by 0.4 eV on average, nearly always too narrow, and 28 edges of absorption by as much, either way."]}, "run_times": {"this_property": ["HSE06 single point with band energies (47 atoms, 12 k-points, bands at 7 k-points): 2.7 min on 32 vCPUs (Intel Xeon).", "r²SCAN single point with independent-particle optics (47 atoms, 36 k-points, 18-point k-mesh for the optics, 498 bands, k·p interpolation between the k-points): 5.4 min on 16 vCPUs (Intel Xeon).", "r²SCAN single point with independent-particle optics (47 atoms, 36 k-points, 1 k-point for the optics, 162 empty bands): 4.3 min on 16 vCPUs (Intel Xeon).", "Together these used 4.0 vCPU-hours."]}}